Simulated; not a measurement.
{"formula": "Cs2TcCl2F4", "space_group": "C2/m", "property": "band gap", "method": {"name": "HSE06, without phonons or spin–orbit coupling", "program": "dft", "known_error": "In our one test on a magnet of a 4d or 5d metal HSE06's gap was about 2 eV wider than the measured one, and in 44 magnetic insulators of 3d metals it missed by 0.7 eV on average."}, "notes": ["Whether the gap is direct is judged in the zone of the magnetic cell, which is twice as large as the crystal's primitive cell and folds its bands.", "Excitations within a partly filled d shell can absorb light far below this gap.", "The remaining notes are on the crystal's structure and ground state.", "r²SCAN+rVV10 can choose the wrong magnetic order, or give one to a crystal that really has none."], "values": {"band_gap_eV": 3.92, "gap_type": "direct", "least_direct_gap_eV": 3.92}, "structure": {"cell": {"a": 10.822, "b": 6.778, "c": 5.522, "beta": 86.47}, "sites": [["Cs", "4i", 0.3517, 0, 0.7518], ["Tc", "2a", 0, 0, 0], ["Cl", "4i", 0.1532, 0, 0.2846], ["F", "8j", 0.0894, 0.2099, 0.8235]], "relaxed_in": "r²SCAN+rVV10", "starting_structure": "a calculated one from the Alexandria database"}, "ground_state": {"method": "r²SCAN+rVV10", "program": "dft", "energy_above_hull_meV_per_atom": 53, "band_gap_eV": 2.41, "magnetic_order": "antiferromagnetic"}, "run_times": {"this_property": ["HSE06 single point with band energies (18 atoms, 18 k-points, bands at 5 k-points, spin-polarised): 47 s on 16 vCPUs (Intel Xeon)."]}}